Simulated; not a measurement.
{"formula": "YRhIrIn", "space_group": "F-43m", "property": "Mössbauer parameters", "of": {"nucleus": "193Ir"}, "method": {"name": "r²SCAN", "program": "dft", "known_error": "In our tests its isomer shifts missed 7 measured ones by 0.12 mm/s on average, of a range of 2.5, but none was in an alloy."}, "notes": ["The parameters are for atoms at rest. They are calculated with harder PAW data than usual. Velocities are for the γ ray of 73 keV.", "The isomer shift is against Ir metal, from the density at the nucleus by a straight line that is fitted to the measured shifts of 7 sites. So few sites make the known error itself unsure, and five of them are complex ions, which we calculated in salts of our own choice.", "The values leave out spin–orbit coupling."], "structure": {"cell": {"a": 6.614}, "sites": [["Y", "4a", 0, 0, 0], ["Rh", "4c", 0.25, 0.25, 0.25], ["Ir", "4d", 0.75, 0.75, 0.75], ["In", "4b", 0.5, 0.5, 0.5]], "relaxed_in": "r²SCAN", "starting_structure": "a calculated one from the Alexandria database"}, "values": {"sites": {"Ir": {"isomer_shift_mm_per_s": -0.42, "quadrupole_splitting_mm_per_s": 0}}}, "ground_state": {"method": "r²SCAN", "program": "dft", "energy_above_hull_meV_per_atom": 90, "magnetic_order": "none"}, "notes_on_the_results": {"notes": ["By Löwdin's projections, Ir's d orbitals hold 8.18 electrons. These counts move charge from anions to cations, so they compare only between sites with like neighbours, and to about 0.03 electron."]}, "run_times": {"this_property": ["r²SCAN single point with electric field gradients, 2 runs (4 atoms, 800 eV cutoff): 35 s (5,488 k-points) and 85 s (24×24×24 k-mesh) on 4 vCPUs (AMD EPYC).", "r²SCAN single point (4 atoms, 14×14×14 k-mesh): 16 s on 4 vCPUs (AMD EPYC).", "Together these used 9.1 vCPU-minutes."]}}